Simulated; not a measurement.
{"formula": "K2SrUTe4", "space_group": "P2/m", "property": "magnetic ground state among collinear orders", "method": {"name": "r²SCAN+rVV10", "program": "dft", "known_error": "On compounds of Ce, Yb and the actinides in our tests, it told rightly whether a magnet has a net moment or is an antiferromagnet in 29 of 41, and gave moments to 30 of 43 that have no magnetic order. Its competing phases and elements may have used any of our builds. Put on one zero, their energies agreed within 0.13 meV per atom in nine of ten, but about one magnetic run in fifty ended in another state."}, "notes": ["The moments are spins alone, and a site's is that within a sphere whose radius is about 0.4 of its atom's shortest bond.", "A label such as Te1 counts that element's sites, in the structure's order.", "A partly filled 5f shell has several states in r²SCAN, and a calculation can end in one that is up to 0.1 eV per atom above the lowest, with another gap and another ranking of the magnetic orders.", "The moments on uranium are the spins alone, without the orbital moment, which opposes the spin and is usually as large or larger. The real moments on uranium, and their order, may be quite different, or they may vanish.", "The fillings of the 5f orbitals in these states weren't compared, so some of the difference between them may not be a coupling of the spins.", "Spin–orbit coupling, which is left out, splits the 5f bands of uranium, and may change the band gap markedly."], "caution": "Some of these results are doubtful; see the notes after them.", "structure": {"cell": {"a": 8.042, "b": 4.644, "c": 8.466, "beta": 108.12}, "sites": [["K", "1a", 0, 0, 0], ["K", "1e", 0.5, 0.5, 0], ["Sr", "1f", 0, 0.5, 0.5], ["U", "1g", 0.5, 0, 0.5], ["Te", "2m", 0.2628, 0, 0.718], ["Te", "2n", 0.2777, 0.5, 0.2858]], "relaxed_in": "r²SCAN+rVV10", "starting_structure": "a calculated one from the Alexandria database"}, "values": {"magnetic_order": "ferromagnetic", "kind_of_order_is_decided_in_this_method": true, "net_moment_μB_per_formula_unit": 2.0, "magnetisation_T": 0.078, "site_moments_μB": {"U": 2.17, "Te1": -0.06, "Te2": -0.05}, "list_of_orders": [{"order": "spins opposed in none of the U–U pairs at 4.63 Å, all at 8.04 Å and all at 8.48 Å", "energy_meV_per_magnetic_atom": -1.5}, {"order": "spins opposed in none of the U–U pairs at 4.63 Å, all at 8.04 Å and none at 8.48 Å", "energy_meV_per_magnetic_atom": -1.1}, {"order": "spins opposed in none of the U–U pairs at 4.63 Å, none at 8.04 Å and all at 8.48 Å", "energy_meV_per_magnetic_atom": -0.6}, {"order": "parallel spins", "energy_meV_per_magnetic_atom": 0}, {"order": "spins opposed in all of the U–U pairs at 4.63 Å, none at 8.04 Å and none at 8.48 Å", "energy_meV_per_magnetic_atom": 3.5}]}, "ground_state": {"method": "r²SCAN+rVV10", "program": "dft", "energy_above_hull_meV_per_atom": 8}, "notes_on_the_results": {"notes": ["By their coarse meshes of k-points, the list's energies can be several meV off.", "This is the lowest state found from nine collinear starts. The list's distances and energies, per U, are from rougher runs with fewer k-points, on the structure relaxed from parallel spins. With the two compared states relaxed and with the full k-points, the best other state lies 21 meV per U higher. The list leaves out further states, from +5.2 up.", "Its bands and formation energy have no values with spin–orbit coupling, since the further runs for that didn't find the crystal's gap again, even without the coupling.", "The sizes of their spin moments in μB with the coupling, and in brackets without it, are: U 2.07 (2.21), net 1.93 (2.00) per formula unit.", "In r²SCAN+rVV10, a gap as narrow as this crystal's is often half the real one, or less."]}}